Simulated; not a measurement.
{"formula": "ZrV2", "space_group": "Fd-3m", "property": "relaxed structure and ground state", "method": {"name": "PBEsol", "program": "dft", "in_general": "The crystal is relaxed with density functional theory in a plane-wave PAW code, using PBEsol, a GGA functional, with spin. DFT starts from a learned potential's guess (PET-MAD or PET-OMat) where that lies near the starting structure, and from the starting structure too where the guess goes far. A few collinear magnetic orders are tried wherever a moment survives, and the relaxation keeps the starting symmetry unless such an order lowers it. All this is at 0 K, for perfectly ordered crystals, without zero-point energy, spin–orbit coupling, a Hubbard U or long-range dispersion forces."}, "values": {"volume_Å3_per_atom": 15.91, "density_g_per_cm3": 6.72, "formation_energy_eV_per_atom": 0.045, "band_gap_eV": 0.0, "magnetic_order": "none"}, "structure": {"origin_choice": 2, "cell": {"a": 7.255}, "sites": [["Zr", "8a", 0.125, 0.125, 0.125], ["V", "16d", 0.5, 0.5, 0.5]], "relaxed_in": "PBEsol", "starting_structure": "a measured one from the Crystallography Open Database", "before_relaxation": {"space_group": "Fd-3m", "origin_choice": 2, "cell": {"a": 7.439}, "sites": [["Zr", "8a", 0.125, 0.125, 0.125], ["V", "16d", 0.5, 0.5, 0.5]]}}, "measured": ["Measured at an unlisted temperature: a = 7.439 Å (Physica Status Solidi, Sectio A: Applied Research 31, 655, 1975; COD 1539828). The relaxed volume is 7.2% smaller."], "notes_on_the_results": {"notes": ["Relaxed ZrV₂: space group Fd-3m, 6 atoms in the primitive cell, 15.91 Å³ per atom, 6.72 g/cm³", "Neighbours: Zr has 12 V at 3.01 Å and 4 Zr at 3.14 Å. V has 6 V at 2.57 Å and 6 Zr at 3.01 Å [icosahedron].", "Formation energy: 0.045 eV per atom, from hcp Zr (space group P6_3/mmc) and bcc V (space group Im-3m).", "Magnetism: no moments. No lower state came from starting with parallel or opposed spins.", "Band gap (PBEsol): none, so it is a metal. The density of states at the Fermi level, averaged over about 0.1 eV, is 1.74 per eV per atom."]}, "run_times": {"this_calculation": ["PBEsol single point, 12 runs: from 4 s (6 atoms, 7×7×7 k-mesh, light settings) to 35 s (12 atoms, 216 k-points, spin-polarised, light settings) on 4 vCPUs, summing to 2.5 min.", "PBEsol relaxation (6 atoms, 7×7×7 k-mesh, 4 steps): 6 s on 4 vCPUs (Intel Xeon).", "PBEsol single point with band energies (6 atoms, 8×8×8 k-mesh, bands at 96 k-points): 17 s on 4 vCPUs (Intel Xeon).", "Together these used 12 vCPU-minutes."]}}